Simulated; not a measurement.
{"formula": "Ba3CrO5", "space_group": "I4/mcm", "property": "Bader charges", "method": {"name": "r²SCAN+U (U = 1 eV on Cr), with Bader's analysis of the density", "program": "our DFT code", "known_error": "In our tests on over 100 crystals, our DFT code's and VASP's mean charges of an element differed by 0.01 e in the median, and by about 0.3 e at most, in perchlorates, where our DFT code's match a calculation with all the electrons."}, "notes": ["Sites are numbered by element in the order of the structure's list, and are given only where an element's atoms differ by 0.05 e or more.", "A Bader charge is not an oxidation state: in a salt it's usually smaller, and in an alloy it also counts how the atoms share the space.", "Our own script averages the atoms' charges, and gives any maximum of the density on a bond between two like atoms of a non-metal or metalloid to those atoms.", "The remaining notes are on the crystal's structure and ground state.", "In our tests on oxides, the gap in r²SCAN with a U missed measured ones by 0.5 eV on average, and was about as often too wide as too narrow.", "r²SCAN+U can choose the wrong magnetic order, or give one to a crystal that really has none."], "structure": {"cell": {"a": 7.285, "c": 11.722}, "sites": [["Ba", "4a", 0, 0, 0.25], ["Ba", "8h", 0.1799, 0.6799, 0], ["Cr", "4b", 0, 0.5, 0.25], ["O", "4c", 0, 0, 0], ["O", "16l", 0.1358, 0.6358, 0.3424]], "relaxed_in": "r²SCAN+U (U = 1 eV on Cr)", "starting_structure": "a calculated one from the Materials Project"}, "values": {"mean_charges_e": {"Ba": 1.55, "Cr": 1.9, "O": -1.31}, "charges_of_unlike_sites_e": {"Ba1": 1.59, "Ba2": 1.53, "O1": -1.46, "O2": -1.27}, "mean_basin_volumes_Å3": {"Ba": 23.4, "Cr": 8.2, "O": 15.5}}, "ground_state": {"method": "r²SCAN+U", "program": "our DFT code", "energy_above_hull_meV_per_atom": 0, "magnetic_order": "antiferromagnetic"}, "run_times": {"this_property": ["Our DFT code, r²SCAN+U single point with Bader charges (18 atoms, 5×5×5 k-mesh, spin-polarised): 1.8 min on 4 vCPUs (AMD EPYC)."]}}